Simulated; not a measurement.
{"formula": "NbSb2", "space_group": "C2/m", "property": "Bader charges", "method": {"name": "r²SCAN, with Bader's analysis of the density", "program": "our DFT code", "known_error": "In our tests on over 100 crystals, our DFT code's and VASP's mean charges of an element differed by 0.01 e in the median, and by about 0.3 e at most, in perchlorates, where our DFT code's match a calculation with all the electrons."}, "notes": ["Sites are numbered by element in the order of the structure's list, and are given only where an element's atoms differ by 0.05 e or more.", "A Bader charge is not an oxidation state: in a salt it's usually smaller, and in an alloy it also counts how the atoms share the space.", "Our own script averages the atoms' charges, and gives any maximum of the density on a bond between two like atoms of a non-metal or metalloid to those atoms.", "Electrons between the atoms, as in an electride, count as an atom's unless the density has a maximum there.", "The values leave out spin–orbit coupling."], "caution": "The crystal's structure or ground state is in some doubt; see the notes after the results.", "values": {"mean_charges_e": {"Nb": 0.94, "Sb": -0.47}, "charges_of_unlike_sites_e": {"Sb1": -0.33, "Sb2": -0.61}, "mean_basin_volumes_Å3": {"Nb": 16.0, "Sb": 26.4}}, "structure": {"cell": {"a": 10.283, "b": 3.678, "c": 8.402, "beta": 120.08}, "sites": [["Nb", "4i", 0.1519, 0, 0.1907], ["Sb", "4i", 0.1489, 0, 0.5354], ["Sb", "4i", 0.4047, 0, 0.1093]], "relaxed_in": "r²SCAN", "starting_structure": "a measured one from the Crystallography Open Database"}, "ground_state": {"method": "r²SCAN", "program": "our DFT code", "energy_above_hull_meV_per_atom": 0, "magnetic_order": "none"}, "notes_on_the_results": {"notes": ["The remaining notes are on the crystal's structure and ground state.", "Learned potentials relaxed some other structures of this formula and put them higher, and DFT didn't calculate them, so one may still be lower."]}, "run_times": {"this_property": ["Our DFT code, r²SCAN single point with Bader charges (6 atoms, 756 k-points): 23 s on 4 vCPUs (AMD EPYC)."]}}